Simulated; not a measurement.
{"formula": "Y2IrSi2", "space_group": "C2/m", "property": "plasma frequency and Fermi velocity", "method": {"name": "r²SCAN", "program": "The DFT code and BoltzTraP2 26.3.1", "known_error": "In our tests on 28 metals, its plasma frequencies missed the measured ones by 13% in the median and were mostly too high, most of all in the magnets Fe and FeSn, at 1.7 and 2.6 times the measured."}, "notes": ["BoltzTraP2 interpolated the bands from 850 irreducible k-points. The sums over the Fermi surface are at 300 K, without spin–orbit coupling. The plasma frequency is Drude's, unscreened. All electrons are taken to have one mean free path λ, which isn't calculated. Correlations that make electrons heavier are left out.", "These are the figures of the magnetic order that is given, and can change much with that order.", "The remaining notes are on the crystal's structure and ground state.", "r²SCAN can give a metal moments that are too large, or that the real one lacks, and can choose the wrong order."], "values": {"plasma_frequency_eV": 2.33, "rms_fermi_velocity_1e5_m_per_s": 3.36, "resistivity_times_mean_free_path_1e-16_ohm_m2": 32.5, "lowest_plasma_frequency_eV": 1.92, "highest_plasma_frequency_eV": 2.62, "resistivity_times_mean_free_path_along_best_axis_1e-16_ohm_m2": 24.3, "resistivity_times_mean_free_path_along_worst_axis_1e-16_ohm_m2": 46.7, "spin_polarisation_of_current_percent": 35}, "structure": {"cell": {"a": 10.656, "b": 4.197, "c": 10.041, "beta": 119.28}, "sites": [["Y", "4i", 0.0067, 0, 0.1793], ["Y", "4i", 0.1854, 0, 0.6041], ["Ir", "4i", 0.2725, 0, 0.1223], ["Si", "4i", 0.3556, 0, 0.9346], ["Si", "4i", 0.4951, 0, 0.6251]], "relaxed_in": "r²SCAN", "starting_structure": "a calculated one, made by putting other elements into a structure from the Materials Project or the Crystallography Open Database and relaxing it with the learned potential PET-OMat"}, "ground_state": {"method": "r²SCAN", "program": "dft", "energy_above_hull_meV_per_atom": 0, "magnetic_order": "ferromagnetic"}, "notes_on_the_results": {"notes": ["The plasma frequency is 2.62 eV along b, 2.40 at 5° from the normal to the bc plane and 1.92 at 5° from c, with a root mean square of 2.33.", "The resistivity times λ is 24.3 × 10⁻¹⁶ Ω m² along b, 33.6 at 14° from the normal to the bc plane and 46.7 at 14° from c, with a harmonic mean of 32.5.", "The mean plasma frequency is 1.91 eV for the majority spin and 1.33 eV for the minority spin, which add in squares. In these sums the two spins have 0.22 and 0.14 states per eV and atom, with root-mean-square velocities of 3.53 and 3.07 × 10⁵ m/s. With one relaxation time, the current's spin polarisation is 35%, in favour of the majority spin."]}, "run_times": {"this_property": ["r²SCAN single point with band energies, 5 runs (10 atoms, 576 k-points, spin-polarised): from 29 s (bands at 124 k-points) to 57 s (bands at 850 k-points) on 16 vCPUs (AMD EPYC), summing to 3.6 min.", "BoltzTraP2, band interpolation and Boltzmann transport, 3 runs (10 atoms, 11 bands): from 2 s (124 irreducible k-points) to 4 s (850 irreducible k-points) on 4 vCPUs (Intel Xeon), summing to 9 s.", "Together these used 58 vCPU-minutes."]}}